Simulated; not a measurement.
{"formula": "ZrTiB4", "space_group": "P6/mmm", "property": "optical response and colour of a metal", "method": {"name": "r²SCAN", "program": "dft", "known_error": "In our tests on 21 metals, its reflectance near 633 nm missed the measured one by 4 percentage points in the median, but by 19 to 28 in copper, TiN and AuAl₂, and in an earlier test by 38 in VN."}, "notes": ["The spectrum is that of independent particles, without local fields or spin–orbit coupling. The free electrons' damping isn't calculated, but taken as 0.1 eV. The transitions between bands are smeared by 0.1 eV, and their lifetimes, which would smooth peaks and dips, are left out.", "A reflectance is a flat surface's at normal incidence, and the colour is that of its mirror reflection in daylight. They and ε are means over polarisations. The film is free-standing and has that mean ε, and the sunlight is AM1.5G. The sphere is far smaller than the wavelength, and a value for a range is a mean over photon energy.", "The lowest plasmon is taken as the first energy at which ε₁ rises through zero with an ε₂ under 2, or under 5 if that zero is sharp. The strongest peak of energy loss can lie far higher. Over 8 eV ε₁ often grazes zero, so the plasmon can be many eV wide, and another zero could have counted. Its energy hasn't been tested against measurement."], "values": {"unscreened_plasma_energy_of_free_electrons_eV": 4.04, "least_unscreened_plasma_energy_over_polarisations_eV": 3.65, "polarisation_of_plasmon_and_onset": "across c", "lowest_plasmon_eV": 21.94, "interband_onset_eV": null, "reflectance_percent": {"450 nm": 50, "550 nm": 55, "633 nm": 56, "650 nm": 56}, "permittivity_at_633_nm": {"ε1": 1.0, "ε2": 24}, "interband_ε2": {"0.5 eV": 36, "0.75 eV": 36, "1 eV": 35, "1.25 eV": 34, "1.5 eV": 29, "2 eV": 23, "3 eV": 13, "5 eV": 9.7}, "colour_CIELAB": {"L*": 79, "a*": -1, "b*": 5, "C*": 5}, "sunlight_absorbed_by_an_opaque_piece_percent": 43, "daylight_through_a_10_nm_film_percent": 21, "width_of_hyperbolic_range_eV": 0.0, "absorption_of_a_small_sphere_in_water_um2_per_um3": {"400 to 700 nm": 15, "700 to 1350 nm": 4.4}, "mean_interband_ε2_from_800_to_2500_nm": 34}, "structure": {"cell": {"a": 3.096, "c": 6.789}, "sites": [["Zr", "1a", 0, 0, 0], ["Ti", "1b", 0, 0, 0.5], ["B", "4h", "1/3", "2/3", 0.2665]], "relaxed_in": "r²SCAN", "starting_structure": "a calculated one from the Materials Project"}, "ground_state": {"method": "r²SCAN", "program": "dft", "energy_above_hull_meV_per_atom": 19, "magnetic_order": "none"}, "notes_on_the_results": {"notes": ["The free electrons' plasma energy is 4.04 eV (4.2 across c and 3.6 along c). The plasmon is given for light polarised across c, where the crystal conducts best. That polarisation's ε₁ first rises through zero at 0.65 eV, but with an ε₂ of 44 that is too damped to count as a plasmon. The lowest zero that is sharp, or has little loss, is the plasmon at 21.94 eV.", "Up to 8 eV, the mean ε₂ of the transitions between bands has local peaks of 36 at 0.8 eV and 11 at 5.2 eV. For light polarised across c, the ε₂ of the transitions between bands is already over 1 at 0.3 eV, the lowest energy that is looked at, so no onset is given. A clear window, in which it stays under 1 just above the plasmon, is looked for only where the plasmon lies under 5 eV.", "The absorption of a small sphere of it in water has no strong, clear peak between 0.5 and 5 eV, but rises to 40 μm² per μm³ by 5 eV. The sphere's plasmon needs ε₁ near −3.5 and a small ε₂.", "From 5.21 eV to 6.50 eV, ε₁ is negative for one polarisation and positive for another, and that is the widest of several such stretches. But to count as hyperbolic it has to be larger in size than ε₂ in both, and no such range is 0.05 eV wide. Within that stretch it comes nearest at 6.12 eV, where ε is 1.6 + 7.9i across c and −1.6 + 7.2i along c."]}, "run_times": {"this_property": ["r²SCAN single point with independent-particle optics (6 atoms, 1,372 k-points, 50 bands, k·p interpolation between the k-points): 27 s on 4 vCPUs (AMD EPYC)."]}}